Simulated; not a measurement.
{"formula": "Pt3AlO8", "space_group": "R-3m", "property": "Bader charges", "method": {"name": "r²SCAN+rVV10, with Bader's analysis of the density", "program": "our DFT code", "known_error": "In our tests on over 100 crystals, our DFT code's and VASP's mean charges of an element differed by 0.01 e in the median, and by about 0.3 e at most, in perchlorates, where our DFT code's match a calculation with all the electrons."}, "notes": ["Sites are numbered by element in the order of the structure's list, and are given only where an element's atoms differ by 0.05 e or more.", "A Bader charge is not an oxidation state: in a salt it's usually smaller, and in an alloy it also counts how the atoms share the space.", "Our own script averages the atoms' charges, and gives any maximum of the density on a bond between two like atoms of a non-metal or metalloid to those atoms.", "Electrons between the atoms, as in an electride, count as an atom's unless the density has a maximum there.", "The values leave out spin–orbit coupling.", "The remaining notes are on the crystal's structure and ground state.", "Without a U, r²SCAN+rVV10 can turn an insulating oxide or halide with moments into a metal.", "r²SCAN+rVV10 can give a metal moments that are too large, or that the real one lacks, and can choose the wrong order."], "caution": "The crystal's structure or ground state is in some doubt; see the notes after the results.", "values": {"mean_charges_e": {"Pt": 1.69, "Al": 2.57, "O": -0.95}, "charges_of_unlike_sites_e": {"O1": -0.79, "O2": -1.01}, "mean_basin_volumes_Å3": {"Pt": 12.6, "Al": 3.5, "O": 12.0}}, "structure": {"cell": {"a": 6.08, "c": 12.816}, "sites": [["Pt", "9d", 0.5, 0, 0.5], ["Al", "3b", 0, 0, 0.5], ["O", "6c", 0, 0, 0.242], ["O", "18h", 0.1619, 0.8381, 0.5723]], "relaxed_in": "r²SCAN+rVV10", "starting_structure": "a calculated one from the Alexandria database"}, "ground_state": {"method": "r²SCAN+rVV10", "program": "our DFT code", "energy_above_hull_meV_per_atom": 162, "magnetic_order": "ferromagnetic", "kind_of_order_is_decided_in_this_method": false}, "notes_on_the_results": {"notes": ["The remaining notes are on the crystal's structure and ground state.", "The magnetic order is undecided, since a rougher run with opposed spins, which are slight within the atomic spheres, ended near or below parallel spins and wasn't followed up.", "The ground state's Fermi level lies about 0.2 eV below a gap of about 2.0 eV, with 1 hole between them for every 12 atoms.", "Spin–orbit coupling takes the ground state's density of states at the Fermi level from 0.32 to 0.41 per eV per atom."]}, "run_times": {"this_property": ["Our DFT code, r²SCAN+rVV10 single point with Bader charges (12 atoms, 676 k-points, spin-polarised): 25 s on 16 vCPUs (Intel Xeon)."]}}